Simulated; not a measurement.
{"formula": "Rb2Sc2NpS6", "space_group": "C2/m", "property": "orbital make-up of the electronic states", "method": {"name": "r²SCAN+rVV10, with Löwdin's projections of the states", "program": "our DFT code", "known_error": "In our tests on 61 crystals, our DFT code and VASP agreed within 0.05 eV on a centre and 1 point on a share nine times in ten, but another choice of orbitals often changes a share by 10 to 60% of itself, and typically moves a centre by 0.1 eV, or by 0.3 for an early metal's d and 0.7 for a metal's p."}, "notes": ["Our DFT code projects the states on free atoms' orbitals, made orthogonal by Löwdin's method, and our own script averages over energy, so counts and shares are approximate.", "A shell's centre is the mean energy of the middle 80% of its filled states, over all its element's atoms, and its marks are the means around their 10% and 90% points. Its count includes its share of the bonds, so a formally empty shell has one too.", "Energies are from the valence-band top, and states are counted down to −12 eV, or −17 for Rb 4p, Sc 3d, Np 6d and S 3p. A shell may have gaps between its marks, so its centre is a mean and needn't be a level. Weight in a distant band can pull a mark far out, and the centre too.", "In reality the 5f states of Np are much changed by spin–orbit coupling and by correlation, which are left out, so their figures are only a rough guide.", "The shares of the highest filled and the lowest empty state are means over any states that are degenerate with them. Those within 0.3 eV can differ, since a flatter band nearby can outweigh that state.", "The rest of the states lies in shells that aren't named, such as most elements' outer s, or in no orbital, as between the atoms. Most metals' empty p shells aren't projected on, so their neighbours' counts and shares take in part of that weight.", "The d shells of Sc and Np are wide enough to take in part of the neighbours' states, so their weight in the filled states can be too high.", "These states are calculated without spin–orbit coupling, which would split Rb 4p.", "The remaining notes are on the crystal's structure and ground state.", "A partly filled 5f shell has several states in r²SCAN, and a calculation can end in one that is up to 0.1 eV per atom above the lowest, with another gap and another ranking of the magnetic orders.", "The ground state's moments on neptunium are the spins alone, without the orbital moments that spin–orbit coupling brings. The real moments on neptunium, and their order, may be quite different, or they may vanish.", "r²SCAN puts the filled 5f levels of neptunium too high and the empty ones too low, so the real gap may be much wider than r²SCAN's.", "With spin–orbit coupling a gap in r²SCAN+rVV10 is usually too narrow, so it needn't be nearer the real one than the gap without.", "r²SCAN+rVV10 can choose the wrong magnetic order, or give one to a crystal that really has none."], "caution": "The crystal's structure or ground state is in some doubt; see the notes after the results.", "structure": {"cell": {"a": 6.636, "b": 11.555, "c": 8.056, "beta": 105.95}, "sites": [["Rb", "4g", 0, 0.1662, 0], ["Sc", "4h", 0, 0.3334, 0.5], ["Np", "2c", 0, 0, 0.5], ["S", "4i", 0.282, 0, 0.3159], ["S", "8j", 0.2319, 0.1713, 0.6834]], "relaxed_in": "r²SCAN+rVV10", "starting_structure": "a calculated one from the Alexandria database"}, "values": {"filled_shells": {"Rb 4p": {"electrons_per_atom": 6.0, "centre_eV": -10.59, "lower_mark_eV": -11.2, "upper_mark_eV": -10.4}, "Sc 3d": {"electrons_per_atom": 1.6, "centre_eV": null, "lower_mark_eV": null, "upper_mark_eV": -1.3}, "Np 6d": {"electrons_per_atom": 2.4, "centre_eV": null, "lower_mark_eV": null, "upper_mark_eV": -1.8}, "Np 5f": {"electrons_per_atom": 3.9, "centre_eV": -0.54, "lower_mark_eV": -1.9, "upper_mark_eV": -0.1}, "S 3p": {"electrons_per_atom": 4.8, "centre_eV": -2.03, "lower_mark_eV": -3.3, "upper_mark_eV": -1.0}}, "shares_within_0.3_eV_of_the_valence_band_top_percent": {"Np 5f": 80, "S 3p": 17, "Sc 3d": 2, "the rest": 1}, "shares_within_0.3_eV_of_the_conduction_band_bottom_percent": {"Np 5f": 73, "Sc 3d": 14, "S 3p": 9, "the rest": 3}, "shares_of_the_highest_filled_state_percent": {"Np 5f": 75, "S 3p": 22, "Sc 3d": 2, "the rest": 1}, "shares_of_the_lowest_empty_state_percent": {"Np 5f": 75, "Sc 3d": 16, "S 3p": 5, "the rest": 4}}, "ground_state": {"method": "r²SCAN+rVV10", "program": "our DFT code", "energy_above_hull_meV_per_atom": 0, "magnetic_order": "antiferromagnetic", "kind_of_order_is_decided_in_this_method": false}, "notes_on_the_results": {"notes": ["Part of Sc 3d lies far down, among the s bands, which pull its lower mark down to −8.6 eV, and can pull its centre too, which comes out at −2.53 eV, so neither is given as a value.", "Part of Np 6d lies far down, among the s bands, which pull its lower mark down to −12.0 eV, and can pull its centre too, which comes out at −4.33 eV, so neither is given as a value.", "The highest energy at which Rb 4p holds most of the states is −10.21 eV, and the next band begins 6.25 eV above that.", "The remaining notes are on the crystal's structure and ground state.", "The magnetic order is undecided, since the orders that were compared may have ended in different structures or states."]}, "run_times": {"this_property": ["Our DFT code, r²SCAN+rVV10 single point with density of states (22 atoms, 36 k-points, 378-point k-mesh for the density of states, spin-polarised): 18 min on 16 vCPUs (Intel Xeon)."]}}